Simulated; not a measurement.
{"formula": "C16H13N3O", "space_group": "Pc", "property": "effective masses", "method": {"name": "r²SCAN+rVV10 without spin–orbit coupling or phonons, as the bare bands' conductivity masses, averaged over each edge's carriers at 300 K", "program": "The DFT code and BoltzTraP2 26.3.1"}, "notes": ["A carrier's mass is the harmonic mean over directions.", "The distance to the next band is the least at one k-point, among the states within 0.1 eV of the edge.", "A density-of-states mass gives the effective density of states at 300 K, and can lie under the conductivity mass where a band isn't parabolic.", "Coordinates of k are in the reciprocal axes of the conventional cell.", "The remaining notes are on the crystal's structure and ground state.", "In a crystal of molecules, the gap in r²SCAN+rVV10 was typically 35 to 45% narrower than by G₀W₀ in our tests."], "values": {"electron_mass_mₑ": 3.4, "electron_masses_by_direction_mₑ": {"along b": 2.0, "along c": 3.2, "normal to the bc plane": 15}, "electron_density_of_states_mass_mₑ": 3.1, "effective_density_of_conduction_states_at_300_K_per_cm3": 1.4e+20, "conduction_bottom_at": "zone-boundary point k = (0.5, 0, 0)", "distance_to_the_next_conduction_band_eV": 0.0, "hole_mass_mₑ": 13, "hole_masses_by_direction_mₑ": {"at 16° from [10−1]": 8.8, "along b": 12, "at 22° from the normal to the ab plane": 35}, "hole_density_of_states_mass_mₑ": 8.4, "effective_density_of_valence_states_at_300_K_per_cm3": 6.1e+20, "valence_top_at": "zone-boundary point k = (0.5, 0.5, 0)", "distance_to_the_next_valence_band_eV": 0.0}, "structure": {"cell": {"a": 12.252, "b": 4.574, "c": 10.827, "beta": 97.31}, "sites": [["C", "2a", 0, 0.0193, 0], ["C", "2a", 0.005, 0.4638, 0.7498], ["C", "2a", 0.0444, 0.3366, 0.3443], ["C", "2a", 0.1097, 0.0859, 0.0261], ["C", "2a", 0.1576, 0.2656, 0.3752], ["C", "2a", 0.189, 0.0578, 0.465], ["C", "2a", 0.312, 0.2547, 0.2541], ["C", "2a", 0.4647, 0.3243, 0.1304], ["C", "2a", 0.4823, 0.4603, 0.0194], ["C", "2a", 0.5365, 0.1056, 0.1806], ["C", "2a", 0.571, 0.3792, 0.9591], ["C", "2a", 0.6243, 0.0247, 0.1185], ["C", "2a", 0.6425, 0.1598, 0.0078], ["C", "2a", 0.8229, 0.4403, 0.2969], ["C", "2a", 0.8941, 0.4144, 0.7248], ["C", "2a", 0.9651, 0.1946, 0.4098], ["H", "2a", 0.0617, 0.3513, 0.6968], ["H", "2a", 0.1362, 0.2526, 0.0943], ["H", "2a", 0.2356, 0.3715, 0.8037], ["H", "2a", 0.2753, 0.0041, 0.4882], ["H", "2a", 0.3642, 0.3539, 0.6928], ["H", "2a", 0.4272, 0.3665, 0.4822], ["H", "2a", 0.5241, 0.0027, 0.2678], ["H", "2a", 0.584, 0.4907, 0.8738], ["H", "2a", 0.6792, 0.1467, 0.6574], ["H", "2a", 0.7112, 0.0913, 0.9604], ["H", "2a", 0.7348, 0.4788, 0.279], ["H", "2a", 0.861, 0.2679, 0.6507], ["H", "2a", 0.9382, 0.1314, 0.0457], ["O", "2a", 0.3166, 0.0157, 0.7562], ["N", "2a", 0.2363, 0.4066, 0.3118], ["N", "2a", 0.3777, 0.4258, 0.1923], ["N", "2a", 0.8556, 0.2526, 0.386]], "relaxed_in": "r²SCAN+rVV10", "starting_structure": "a measured one from the Crystallography Open Database"}, "ground_state": {"method": "r²SCAN+rVV10", "program": "dft", "energy_above_hull_meV_per_atom": 173, "magnetic_order": "none"}, "notes_on_the_results": {"notes": ["The remaining notes are on the crystal's structure and ground state.", "Its volume ends 7% smaller than in the measured structure from which it began. The calculation leaves out thermal and zero-point expansion."], "on_the_method": {"known_error": "We have no test on crystals of molecules or on bands as narrow as its electrons' and holes', whose masses depend strongly on the functional, and whose real carriers often hop as small polarons."}}, "run_times": {"this_property": ["r²SCAN+rVV10 single point with band energies, 5 runs (66 atoms, 16 k-points): from 38 s (bands at 32 k-points) to 3.2 min (bands at 320 k-points) on 16 vCPUs (Intel Xeon), summing to 9.0 min.", "BoltzTraP2, band interpolation and Boltzmann transport (66 atoms, 6 bands, 263 irreducible k-points): 3 s on 4 vCPUs (Intel Xeon).", "Together these used 2.4 vCPU-hours."]}}